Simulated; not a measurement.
{"formula": "Sc2Te", "space_group": "I4/mmm", "property": "band gap", "method": {"name": "HSE06, without phonons or spin–orbit coupling", "program": "dft", "known_error": "In our tests HSE06 left no gap in two magnets that are measured to have one of about 1 eV or more."}, "notes": ["The calculation keeps the crystal's symmetry, so it could miss a gap that needs orbitals or charges to order, or atoms to pair.", "The remaining notes are on the crystal's structure and ground state.", "r²SCAN can give a metal moments that are too large, or that the real one lacks, and can choose the wrong order."], "caution": "The crystal's structure or ground state is in some doubt; see the notes after the results.", "structure": {"cell": {"a": 4.111, "c": 16.159}, "sites": [["Sc", "4c", 0, 0.5, 0], ["Sc", "4e", 0, 0, 0.1806], ["Te", "4e", 0, 0, 0.3627]], "relaxed_in": "r²SCAN", "starting_structure": "a calculated one from the Alexandria database"}, "values": {"band_gap_eV": 0.0, "sizes_of_the_largest_moments_within_atomic_spheres_μB": {"Sc": 0.46}}, "ground_state": {"method": "r²SCAN", "program": "dft", "energy_above_hull_meV_per_atom": 41, "band_gap_eV": 0.0, "band_gap_with_spin_orbit_eV": 0.0, "magnetic_order": "antiferromagnetic", "kind_of_order_is_decided_in_this_method": false}, "notes_on_the_results": {"notes": ["The remaining notes are on the crystal's structure and ground state.", "The crystal lies 41 meV per atom above another structure of this formula, one from the Materials Project in space group Pnma.", "The magnetic order is undecided, since the lowest states are too close to rank with confidence."]}, "run_times": {"this_property": ["HSE06 single point with band energies (12 atoms, 50 k-points, bands at 10 k-points, spin-polarised): 21 s on 16 vCPUs (AMD EPYC)."]}}